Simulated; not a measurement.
{"formula": "TiO2", "space_group": "P4_2/mnm", "property": "a dopant's or impurity's charge states, levels and formation energy", "of": {"defect": "Au on Ti's site"}, "series": ["Guests on Ti's site in TiO2 (P4_2/mnm)", "Au on Ti's site in different crystals"], "results": {"r²SCAN": {"method": {"name": "r²SCAN supercell at one k-point, searched from several starting structures in PBEsol, corrected for its size, and set against HSE06's band edges, with the energies of the states that are stable or nearly so from a larger supercell of 192 atoms", "program": "VASP 6.6.1 for the supercells and the alignment of the band edges, and our DFT code for the host's permittivities, gap in HSE06 and competing phases, with our own scripts for the search, the relaxations and the size correction", "known_error": "As it's run here, against 33 measured levels of 4d and 5d metals on a site (21 in Si or Ge), this method was 0.18 eV off on average, or 14% of the gap (35% at worst), and mostly too high, where guessing mid-gap is 26% off. Any that it didn't find in the gap (5) count as at its edge. That passed our mark. The tests of the method as it's run here weren't blind: the calculation, and our rules for which values count, were refined after results on those cases had been seen, though nothing was fitted to them. Formation energies were checked only for 8 interstitial 3d metals in Si, and were 0.43 eV (16%) from measured ones on average, and mostly too low.", "formation_energies": "They are VASP's, all lowered by 0.07 eV, which is our DFT code's difference from it on single points at a charge of −1, each with its own elements. That is because VASP's PAW files here are lighter."}, "values": {"host_band_gap_in_HSE06_eV": 3.38, "stable_charges": [1, -1, -2, -3], "further_charges_may_be_stable": true, "transition_levels": [{"charges": "+1/-1", "above_valence_band_eV": 1.66, "below_conduction_band_eV": 1.72}, {"charges": "-1/-2", "above_valence_band_eV": 2.23, "below_conduction_band_eV": 1.15}, {"charges": "-2/-3", "above_valence_band_eV": 2.44, "below_conduction_band_eV": 0.94}], "formation_energy_with_fermi_level_at_valence_band_top_eV": {"+1": 1.59, "0": 3.26, "-1": 4.91, "-2": 7.14, "-3": 9.58}, "formation_energy_with_fermi_level_in_mid_gap_eV": 3.22, "growth_for_these_energies": {"favours_the_defect": "most", "chemical_potentials_from_elements_at_0_K_eV": {"Au": 0.0, "Ti": -7.76}, "in_equilibrium_with": ["elemental Au", "O₂ gas at 1000 K and 1 bar"]}, "unpaired_electrons": {"+1": 0, "-1": 0, "-2": 1, "-3": 0}, "capture_of_a_carrier": {"charge_before": 1, "captures": "electron", "zero_phonon_line_eV": 1.71, "relaxation_energy_eV": 0.79, "mean_phonon_energy_meV": 76, "huang_rhys_factor": 10.4, "classical_barrier_to_nonradiative_capture_eV": 0.27, "emission_peak_if_radiative_eV": 0.92, "emission_width_at_300_K_eV": 0.61}}, "bader_charges": {"method": "Bader's partition of r²SCAN's density in our DFT code, on VASP's structures and spins, in units of e. They are usually much smaller than formal charges.", "by_the_cell's_charge": {"+1": {"guest": 1.81, "atom_that_it_replaces": 2.38, "nearest_neighbours": [{"element": "O", "count": 6, "mean_charge": -1.03, "in_the_perfect_crystal": -1.19}]}, "−1": {"guest": 1.35, "atom_that_it_replaces": 2.38, "nearest_neighbours": [{"element": "O", "count": 6, "mean_charge": -1.08, "in_the_perfect_crystal": -1.19}]}, "−2": {"guest": 1.11, "atom_that_it_replaces": 2.38, "nearest_neighbours": [{"element": "O", "count": 6, "mean_charge": -1.09, "in_the_perfect_crystal": -1.19}]}, "−3": {"guest": 0.86, "atom_that_it_replaces": 2.38, "nearest_neighbours": [{"element": "O", "count": 6, "mean_charge": -1.1, "in_the_perfect_crystal": -1.19}]}}}, "second_code": {"method": "Our DFT code repeated the stable states in r²SCAN as single points on VASP's structures and spins, with its own PAW files and its own energies of the elements. It then searched each for a lower electronic state, with the spin free and the atoms held. The structures, the band edges, any change in a larger supercell and any hydrogen-like estimate are taken from the first calculation, so those aren't checked.", "levels_above_valence_band": {"(+1/−1)": {"VASP_eV": 1.66, "dft_eV": 1.67, "difference_as_percent_of_the_gap": 0.1}, "(−1/−2)": {"VASP_eV": 2.23, "dft_eV": 2.23, "difference_as_percent_of_the_gap": 0.1}, "(−2/−3)": {"VASP_eV": 2.44, "dft_eV": 2.41, "difference_as_percent_of_the_gap": -0.9}}, "formation_energy_from_the_elements_in_mid_gap": {"VASP_eV": 11.05, "dft_eV": 10.98, "difference_as_percent": -0.6}, "search_by_charge": {"+1": "It found no state more than 0.05 eV lower.", "−1": "It found no state more than 0.05 eV lower.", "−2": "It found no state more than 0.05 eV lower.", "−3": "It found no state more than 0.05 eV lower."}}, "g0w0": {"method": "Our DFT code ran G₀W₀ from r²SCAN, without spin–orbit coupling, on the host's own cell, with a k-mesh of 5×3×3, and on the defect's closed shells, with the supercell's 78 sites and one k-point. A closed shell's quasiparticle gives the level with the atoms held, and our own code corrects that for the cell's size, taking its charge as a point. VASP's energy of the relaxation that follows is added where an electron leaves, and subtracted where one arrives. A level that takes several electrons at once is the mean of its steps. These levels weren't converged in the cell's size or checked against measurements, and a d or f level can depend strongly on the functional from which G₀W₀ starts.", "host's_gap_eV": 3.14, "levels": {"(+1/−1)": {"r²SCAN's_level_as_percent_of_HSE06's_gap": 49, "G₀W₀'s_level_above_its_valence_band_eV": 1.39, "as_percent_of_its_gap": 44, "steps": [{"from_charge": 1, "to_charge": 0, "G₀W₀'s_level_with_the_atoms_held_eV": 2.3, "r²SCAN's_relaxation_energy_eV": 0.79, "change_in_a_larger_supercell_eV": -0.04}, {"from_charge": -1, "to_charge": 0, "G₀W₀'s_level_with_the_atoms_held_eV": 0.38, "r²SCAN's_relaxation_energy_eV": 0.92}]}, "(−1/−2)": {"r²SCAN's_level_as_percent_of_HSE06's_gap": 66, "G₀W₀'s_level_above_its_valence_band_eV": 2.1, "as_percent_of_its_gap": 67, "steps": [{"from_charge": -1, "to_charge": -2, "G₀W₀'s_level_with_the_atoms_held_eV": 2.79, "r²SCAN's_relaxation_energy_eV": 0.75, "change_in_a_larger_supercell_eV": 0.07}]}, "(−2/−3)": {"r²SCAN's_level_as_percent_of_HSE06's_gap": 72, "G₀W₀'s_level_above_its_valence_band_eV": 2.32, "as_percent_of_its_gap": 74, "steps": [{"from_charge": -3, "to_charge": -2, "G₀W₀'s_level_with_the_atoms_held_eV": 1.69, "r²SCAN's_relaxation_energy_eV": 0.56, "change_in_a_larger_supercell_eV": 0.07}]}}}}, "HSE06": {"method": {"name": "HSE06 supercell at one k-point, with the atoms relaxed from where r²SCAN left them after a search in PBEsol, and corrected for its size, with r²SCAN's changes of energy in a larger supercell of 192 atoms", "program": "Our DFT code, after the semilocal runs in VASP 6.6.1, with our own scripts for the search, the relaxations and the size correction", "known_error": "As it's run here, against 33 measured levels of 4d and 5d metals on a site (21 in Si or Ge), this method was 0.12 eV off on average, or 10% of the gap (32% at worst), and mostly too high, where guessing mid-gap is 26% off. Any that it didn't find in the gap (6) count as at its edge. That passed our mark. The tests of the method as it's run here weren't blind: the calculation, and our rules for which values count, were refined after results on those cases had been seen, though nothing was fitted to them."}, "values": {"host_band_gap_eV": 3.42, "stable_charges": [1, -1, -2, -3], "further_charges_may_be_stable": true, "transition_levels": [{"charges": "+1/-1", "above_valence_band_eV": 1.61, "below_conduction_band_eV": 1.81}, {"charges": "-1/-2", "above_valence_band_eV": 2.31, "below_conduction_band_eV": 1.11}, {"charges": "-2/-3", "above_valence_band_eV": 2.55, "below_conduction_band_eV": 0.87}]}}, "DD-RSH-CAM": {"method": {"name": "DD-RSH-CAM supercell at one k-point, with the atoms relaxed from where r²SCAN left them after a search in PBEsol, and corrected for its size, with r²SCAN's changes of energy in a larger supercell of 192 atoms", "program": "Our DFT code, after the semilocal runs in VASP 6.6.1, with our own scripts for the search, the relaxations and the size correction", "known_error": "As it's run here, against 31 measured levels of 4d and 5d metals on a site (21 in Si or Ge), this method was 0.17 eV off on average, or 13% of the gap (32% at worst), and mostly too high, where guessing mid-gap is 25% off. Any that it didn't find in the gap (6) count as at its edge. That passed our mark. It gave no value for 2 more. The tests of the method as it's run here weren't blind: the calculation, and our rules for which values count, were refined after results on those cases had been seen, though nothing was fitted to them."}, "values": {"host_band_gap_eV": 4.12, "stable_charges": [1, -1, -2, -3], "further_charges_may_be_stable": true, "transition_levels": [{"charges": "+1/-1", "above_valence_band_eV": 1.83, "below_conduction_band_eV": 2.29}, {"charges": "-1/-2", "above_valence_band_eV": 2.41, "below_conduction_band_eV": 1.7}, {"charges": "-2/-3", "above_valence_band_eV": 2.87, "below_conduction_band_eV": 1.25}]}}}, "agreement": "The functionals r²SCAN, HSE06 and DD-RSH-CAM agree that this defect can turn positive (a donor level) or negative (an acceptor level), and that it is stable at a charge of +1, −1, −2 and −3. A level counts here however deep it is, and needn't dope the crystal. Further charges may be stable in each. Of the levels that can be compared, (−1/−2) differs most: r²SCAN, HSE06 and DD-RSH-CAM put it 66%, 68% and 58% of the way up their gaps, and differ by 10% of the gap. These results aren't independent: the hybrids start from r²SCAN's structures and spins, or from each other's, and try no other charge, and r²SCAN takes HSE06's band edges.", "formation_energy_from_the_elements_in_mid_gap": {"about": "The guest comes from its element at 0 K, and any atom that it replaces returns to its own, so no compound limits their chemical potentials. The Fermi level is in the middle of HSE06's gap, and each method has its own lowest charge there. The elements have r²SCAN's structures and magnetic orders in each method, but for weak moments and moves worth under 0.05 eV, and any change that r²SCAN found in a larger supercell is added in each. Unless it's noted otherwise, the r²SCAN and rev-vdW-DF2 values are VASP's, shifted by our DFT code's difference from it on single points in r²SCAN. The HSE06 value comes from the same code and supercells as its levels, with no dispersion forces. The rev-vdW-DF2 value comes from single points in VASP on r²SCAN's structures and spins, at each charge within 0.5 eV of the lowest in r²SCAN. HSE06's and rev-vdW-DF2's formation energies haven't been checked against measurements. HSE06's value rests on elemental Ti, and a hybrid is poorly suited to a metal with partly filled d bands.", "r²SCAN": {"program": "VASP, shifted towards our DFT code", "charge": -1, "energy_eV": 10.98}, "HSE06": {"program": "our DFT code", "charge": -1, "energy_eV": 11.25, "by_charge_with_fermi_level_at_valence_band_top_eV": {"+1": 9.74, "−1": 12.96, "−2": 15.27, "−3": 17.82}}, "rev-vdW-DF2": {"program": "VASP, shifted towards our DFT code", "charge": -1, "energy_eV": 10.42}, "agreement": {"on_the_sign": "they agree", "spread_eV": 0.83, "spread_as_percent_of_the_mean_size": 8}}, "explaining_quantities": {"about": "These are for the first supercell, and the charges that came out stable, except those whose energy is only an estimate. Each functional relaxes from the last one's structure, and stops once it's predicted to gain under 8 meV more (16 in r²SCAN, after its first step), so distances may be a few hundredths of an Å off its own minimum, or still the last one's. One k-point can split bonds that should be equal, by as much as 6% for a soft centre in a narrow gap, and so a splitting of that size doesn't show a real distortion. A guest's move off its site may be false too. Orbitals are Kohn–Sham ones at the supercell's one k-point, which misses the band edges, and count from that functional's own valence-band top with no correction for the cell's charge, so they aren't transition levels. The nearest atoms needn't all be bonded.", "host_band_edges_on_r²SCAN's_structure_with_the_mean_potentials_aligned": {"r²SCAN": {"valence_band_top_eV": 0.0, "conduction_band_bottom_eV": 2.19}, "HSE06": {"valence_band_top_eV": -0.63, "conduction_band_bottom_eV": 2.75}}, "r²SCAN": {"moments_and_shares": "within VASP's atomic spheres", "nearest_atoms_of_the_replaced_atom_Å": {"O": [1.95, 1.95, 1.95, 1.95, 1.98, 1.98]}, "by_charge": {"+1": {"no_atom_moved_in_this_functional": true, "nearest_atoms_Å": {"O": [1.98, 1.98, 1.99, 2.0, 2.0, 2.0]}, "guest_off_its_site_Å": 0.0, "largest_move_of_a_host_atom_Å": 0.09, "the_cell's_moment_μB": 0, "highest_filled_orbital": {"eV": -0.15, "percent_on_the_guest": 0}, "lowest_empty_orbital": {"eV": 1.46, "percent_on_the_guest": 34}}, "-1": {"no_atom_moved_in_this_functional": true, "nearest_atoms_Å": {"O": [1.99, 2.0, 2.0, 2.0, 2.41, 2.41]}, "guest_off_its_site_Å": 0.0, "largest_move_of_a_host_atom_Å": 0.47, "the_cell's_moment_μB": 0, "highest_filled_orbital": {"eV": 0.57, "percent_on_the_guest": 42}, "lowest_empty_orbital": {"eV": 1.9, "percent_on_the_guest": 32}}, "-2": {"nearest_atoms_Å": {"O": [2.08, 2.08, 2.12, 2.12, 2.37, 2.37]}, "guest_off_its_site_Å": 0.0, "largest_move_of_a_host_atom_Å": 0.43, "the_cell's_moment_μB": 1, "moment_on_the_guest_μB": 0.47, "highest_filled_orbital": {"eV": 1.19, "percent_on_the_guest": 42}, "lowest_empty_orbital": {"eV": 1.94, "percent_on_the_guest": 39}}, "-3": {"nearest_atoms_Å": {"O": [2.12, 2.12, 2.29, 2.29, 2.29, 2.29]}, "guest_off_its_site_Å": 0.01, "largest_move_of_a_host_atom_Å": 0.35, "the_cell's_moment_μB": 0, "highest_filled_orbital": {"eV": 1.58, "percent_on_the_guest": 49}, "lowest_empty_orbital": {"eV": 2.43, "percent_on_the_guest": 0}}}}, "HSE06": {"moments_and_shares": "Hirshfeld's and Voronoi's, in our DFT code", "nearest_atoms_of_the_replaced_atom_Å": {"O": [1.94, 1.94, 1.94, 1.94, 1.99, 1.99]}, "by_charge": {"+1": {"nearest_atoms_Å": {"O": [1.97, 1.97, 1.98, 1.98, 1.98, 1.98]}, "guest_off_its_site_Å": 0.0, "largest_move_of_a_host_atom_Å": 0.08, "the_cell's_moment_μB": 0, "highest_filled_orbital": {"eV": -0.16, "percent_on_the_guest": 0}, "lowest_empty_orbital": {"eV": 2.76, "percent_on_the_guest": 30}}, "-1": {"nearest_atoms_Å": {"O": [1.99, 1.99, 2.0, 2.0, 2.43, 2.43]}, "guest_off_its_site_Å": 0.0, "largest_move_of_a_host_atom_Å": 0.49, "the_cell's_moment_μB": 0, "highest_filled_orbital": {"eV": 0.47, "percent_on_the_guest": 35}, "lowest_empty_orbital": {"eV": 3.16, "percent_on_the_guest": 28}}, "-2": {"nearest_atoms_Å": {"O": [2.11, 2.11, 2.13, 2.13, 2.39, 2.39]}, "guest_off_its_site_Å": 0.0, "largest_move_of_a_host_atom_Å": 0.46, "the_cell's_moment_μB": 1, "moment_on_the_guest_μB": 0.53, "highest_filled_orbital": {"eV": 1.21, "percent_on_the_guest": 39}, "lowest_empty_orbital": {"eV": 3.18, "percent_on_the_guest": 36}}, "-3": {"nearest_atoms_Å": {"O": [2.16, 2.16, 2.31, 2.31, 2.31, 2.31]}, "guest_off_its_site_Å": 0.01, "largest_move_of_a_host_atom_Å": 0.38, "the_cell's_moment_μB": 0, "highest_filled_orbital": {"eV": 1.82, "percent_on_the_guest": 51}, "lowest_empty_orbital": {"eV": 3.59, "percent_on_the_guest": 0}}}}, "DD-RSH-CAM": {"moments_and_shares": "Hirshfeld's and Voronoi's, in our DFT code", "nearest_atoms_of_the_replaced_atom_Å": {"O": [1.94, 1.94, 1.94, 1.94, 1.99, 1.99]}, "by_charge": {"+1": {"nearest_atoms_Å": {"O": [1.97, 1.97, 1.98, 1.98, 1.98, 1.98]}, "guest_off_its_site_Å": 0.0, "largest_move_of_a_host_atom_Å": 0.08, "the_cell's_moment_μB": 0, "highest_filled_orbital": {"eV": -0.17, "percent_on_the_guest": 0}, "lowest_empty_orbital": {"eV": 3.27, "percent_on_the_guest": 30}}, "-1": {"nearest_atoms_Å": {"O": [1.99, 1.99, 2.01, 2.01, 2.43, 2.43]}, "guest_off_its_site_Å": 0.0, "largest_move_of_a_host_atom_Å": 0.49, "the_cell's_moment_μB": 0, "highest_filled_orbital": {"eV": 0.44, "percent_on_the_guest": 32}, "lowest_empty_orbital": {"eV": 3.66, "percent_on_the_guest": 31}}, "-2": {"nearest_atoms_Å": {"O": [2.12, 2.12, 2.14, 2.14, 2.38, 2.38]}, "guest_off_its_site_Å": 0.0, "largest_move_of_a_host_atom_Å": 0.45, "the_cell's_moment_μB": 1, "moment_on_the_guest_μB": 0.56, "highest_filled_orbital": {"eV": 0.96, "percent_on_the_guest": 37}, "lowest_empty_orbital": {"eV": 3.79, "percent_on_the_guest": 38}}, "-3": {"nearest_atoms_Å": {"O": [2.2, 2.2, 2.32, 2.33, 2.33, 2.33]}, "guest_off_its_site_Å": 0.0, "largest_move_of_a_host_atom_Å": 0.39, "the_cell's_moment_μB": 0, "highest_filled_orbital": {"eV": 1.7, "percent_on_the_guest": 53}, "lowest_empty_orbital": {"eV": 4.27, "percent_on_the_guest": 0}}}}}, "structure": {"host": {"relaxed_in": "r²SCAN", "relaxed_by": "our DFT code", "cell": {"a": 4.596, "c": 2.953}, "sites": [["Ti", "2a", 0, 0, 0], ["O", "4f", 0.3046, 0.3046, 0]], "starting_structure": "a measured one from the Crystallography Open Database"}, "defect_in_r²SCAN": {"supercell_vectors_Å": [[9.193, 0.0, -2.953], [0.0, 4.596, -8.859], [4.596, 9.193, 0.0]], "the_16_nearest_atoms_from_the_guest_by_charge_Å": {"+1": [["O", -1.4, -1.4, 0.0], ["O", 1.4, 1.4, -0.01], ["O", -0.9, 0.91, -1.53], ["O", 0.91, -0.91, -1.53], ["O", 0.9, -0.92, 1.53], ["O", -0.91, 0.91, 1.53], ["Ti", 0.0, 0.01, 3.04], ["Ti", 0.01, 0.0, -3.04], ["O", 3.19, -1.39, 0.0], ["O", -3.19, 1.39, 0.0], ["O", -1.39, 3.19, 0.0], ["O", 1.39, -3.2, 0.0], ["O", 1.4, 1.4, 2.95], ["O", -1.4, -1.4, -2.96], ["O", 1.41, 1.4, -2.97], ["O", -1.41, -1.4, 2.97]], "-1": [["O", 1.41, 1.41, 0.0], ["O", 0.9, -0.9, -1.54], ["O", -0.91, 0.9, 1.54], ["O", -1.42, -1.41, 0.0], ["O", -1.07, 1.06, -1.87], ["O", 1.06, -1.08, 1.88], ["Ti", 0.04, -0.05, 2.97], ["Ti", -0.05, 0.05, -2.98], ["O", 3.17, -1.39, 0.01], ["O", -3.18, 1.38, 0.0], ["O", -1.39, 3.18, -0.01], ["O", 1.38, -3.19, 0.01], ["Ti", 2.28, -2.29, -1.45], ["O", 1.42, 1.38, -2.95], ["O", 1.39, 1.4, 2.96], ["O", -1.42, -1.39, 2.95]], "-2": [["O", 1.48, 1.46, 0.0], ["O", -1.48, -1.46, 0.0], ["O", -0.95, 0.95, 1.64], ["O", 0.95, -0.95, -1.64], ["O", -1.05, 1.05, -1.84], ["O", 1.05, -1.06, 1.84], ["Ti", 0.03, -0.03, 2.95], ["Ti", -0.03, 0.03, -2.96], ["O", -1.39, 3.17, -0.01], ["O", 1.39, -3.17, 0.0], ["O", -3.18, 1.39, 0.0], ["O", 3.18, -1.39, 0.0], ["Ti", 2.28, -2.28, -1.47], ["Ti", -2.28, 2.28, 1.47], ["O", 1.42, 1.39, -2.95], ["O", -1.42, -1.39, 2.95]], "-3": [["O", -1.51, -1.48, -0.01], ["O", 1.52, 1.48, -0.01], ["O", 1.03, -1.02, 1.77], ["O", -1.02, 1.02, -1.78], ["O", -1.03, 1.02, 1.77], ["O", 1.03, -1.02, -1.78], ["Ti", 0.01, 0.0, 2.93], ["Ti", 0.0, 0.0, -2.95], ["O", -1.4, 3.17, -0.01], ["O", 1.4, -3.17, 0.0], ["O", -3.18, 1.39, -0.01], ["O", 3.19, -1.39, 0.0], ["O", -1.42, -1.4, 2.95], ["Ti", -2.3, 2.29, 1.46], ["Ti", 2.3, -2.28, -1.49], ["O", 1.4, 1.4, 2.96]]}}}, "notes": {"on all the methods": ["Charges from +1 to −3 were calculated, in a supercell of 78 atoms whose images lie 9.7 Å apart. There, at one mean-value k-point, away from Γ, VASP relaxed 72 defect structures with PBEsol, and then, with r²SCAN, the best at each charge that the defect held. A relaxation stops, often at its first step in the second functional, once it is predicted to gain under 4 meV more in the first or 8 meV in the second (16 after its first step), and that gain is counted. One that runs out of steps may have up to 50 meV left. The size correction (after Kumagai and Oba) uses a static permittivity of over 200. Of the structures in PBEsol, 44 began from random distortions, at charges of +1, 0, −1, −2 and −3. Where PBEsol left other forms near the best there, the lowest few were relaxed in r²SCAN too. Last, four in PBEsol began from the best structure of a nearby charge. That stage found no clearly lower state that is counted.", "Only the nearest neighbours are listed, so longer bonds may be left out.", "Every value leaves out spin–orbit coupling, which in r²SCAN hardly changes the host's gap. It is strong in the 5d shell of Au, so any level or spin that involves that shell is less sure.", "The host was relaxed with its symmetry kept. On a coarser k-mesh that both codes took, VASP's gap with the supercell's PAW files differs from our DFT code's in HSE06 by −0.077 eV (−2.3%), and in DD-RSH-CAM by −0.083 eV (−2.1%). The conduction-band bottom is set by our DFT code's gap, so depths below it from VASP's cells would change by as much against VASP's own.", "DD-RSH-CAM's share of exact exchange comes from the electronic permittivity in r²SCAN, and wasn't made self-consistent. Fitted to the screening in the random-phase approximation on r²SCAN's bands, its inverse range is 1.44 Å⁻¹.", "The search can still miss a lower structure. In 91 settled defects of a random sample, twelve further random starting structures at each charge that they held lowered the least energy at some Fermi level by over 0.1 eV in 11, in r²SCAN's first supercell. The median of those falls was 0.4 eV (17% of the gap), and the largest 1.9 eV. Counting unstable charges too, 27 of 424 states fell by over 0.1 eV. This record's values include no such further random structures.", "To scale any error here, 0.1 eV is 3% of this crystal's gap in HSE06. The tests and other runs of ours that the methods' notes cite mostly used earlier builds of the programs."], "on r²SCAN": ["Aligned by the mean electrostatic potential, HSE06's valence-band top lies 0.63 eV below r²SCAN's, and its conduction-band bottom 0.56 eV above r²SCAN's, whose gap is 2.19 eV with the supercell's settings. Unless it is said below, a deep level stays put while those edges move, so its depth changes by that edge's shift.", "With r²SCAN, VASP also relaxed the states that are stable or nearly so in a larger supercell, of 192 atoms whose images lie 13.0 Å apart, and corrected them likewise. That changed their energies by +0.02 eV at +1, −0.02 eV at 0, −0.02 eV at −1, +0.05 eV at −2 and +0.11 eV at −3. The results include those changes, while the structures and the relaxation that follows a capture are the first cell's. Any other charge takes the change of the nearest one that was repeated. Counting from the valence-band top, the first cell alone gave (+1/−1) at 1.68 eV; (−1/−2) at 2.16 eV; (−2/−3) at 2.38 eV.", "The level (+1/−1) takes more than one electron at once, but there the charge 0 lies 0.01 eV higher, so near that a negative U isn't shown.", "At a charge of −1, it has 6 O at 1.99 to 2.41 Å, where Ti had 6 O at 1.95 to 1.98 Å. At a charge of −2, with one unpaired electron and 47% of the atoms' spin on one Au, it has 6 O at 2.08 to 2.37 Å, where Ti had 6 O at 1.95 to 1.98 Å. At a charge of +1, it has 6 O at 1.99 Å, where Ti had 6 O at 1.95 to 1.98 Å. At a charge of −3, it has 6 O at 2.12 to 2.29 Å, where Ti had 6 O at 1.95 to 1.98 Å.", "At a charge of +1 the defect can capture an electron from the conduction-band bottom, which frees 1.71 eV. The atoms then move, by 1.4 amu^½ Å in mass-weighted distance, and give 0.79 eV to phonons, so the emission peaks at 0.92 eV. Of that relaxation, 0.25 eV is the correction for the cell's size, mostly for the ions' polarisation beyond it. The motion and its forces are only those within the cell. By the forces that set off that motion, the phonons' mean energy is 76 meV, and so the Huang–Rhys factor is 10. That makes the band 0.58 eV wide at half its height in the cold, and 0.61 eV at 300 K. The two states' parabolas cross 0.27 eV up, which is the classical barrier to capture without light. Any error in HSE06's gap passes into these energies. This capture is at the level (+1/0), 1.67 eV above the valence-band top and 1.71 eV below the conduction-band bottom. That isn't among the levels above, since the state at a charge of 0 misses being stable by 0.01 eV where it comes nearest. In that state, with one unpaired electron and 41% of the atoms' spin on one Au, it has 6 O at 2.01 to 2.11 Å, where Ti had 6 O at 1.95 to 1.98 Å. Stiff modes rule the phonons' mean energy, so the Huang–Rhys factor is a lower bound. This isn't the light of a transition within Au's own d or f shells, which wasn't calculated. In our tests of an earlier version of this method in GaN, emission peaks were 0.15 to 0.9 eV too low, or 4 to 26% of its gap.", "Where Au has a partly filled d or f shell, its levels are less sure, since r²SCAN misplaces such a shell.", "O₂ is taken as no richer than at 1000 K and 1 bar, and all else is at 0 K. With the Fermi level less than 0.19 eV below the conduction-band bottom its energy is below zero, so it would form until it had pushed the Fermi level back.", "The charge −2 is stable by only 0.11 eV, which is within this method's error, so it may not be stable at all. In such a compound of Ti, HSE06's gap may be too wide as well as too narrow, and the levels' depths err with it. The edges' error also passes into the formation energies of charged states, and of those with a shallow or localised carrier.", "The chemical potentials rest on energies at 0 K in r²SCAN, by our DFT code, of the elements, the host and any competing phases, each relaxed within its symmetry and searched for lower magnetic states in small cells. Those phases were picked from lists of known and predicted crystals by earlier calculations and learned potentials' estimates, so one may have been missed. Unmeasured cells that seem to be only the host with a little of the guest weren't counted."], "on HSE06": ["Our DFT code then relaxed the perfect cell and seven of the defect's structures in HSE06, on the same lattice. The perfect cell's atoms moved by up to 0.02 Å, which gained 0.06 eV, and the defect's structures were given the same moves beforehand. The valence-band top and the gap of 3.42 eV are HSE06's by our DFT code for the crystal's own cell, whose atoms were relaxed likewise, but on a k-mesh and with its symmetry kept. That widened the gap by 0.04 eV.", "At each structure's end our DFT code searched for a lower electronic state, with the net spin free. The atoms were held in that search, so it can miss a state that is lower only once they have moved. For the states that count it found none more than 0.03 eV lower.", "With r²SCAN, VASP also relaxed the states that are stable or nearly so in a larger supercell, of 192 atoms whose images lie 13.0 Å apart, and corrected them likewise. That changed their energies by +0.02 eV at +1, −0.02 eV at 0, −0.02 eV at −1, +0.05 eV at −2 and +0.11 eV at −3. HSE06 wasn't run in that cell, and its energies at those charges are given the same changes. Any other charge takes the change of the nearest one that was repeated.", "As the Fermi level rises through the gap, the defect's charge goes from +1 to −1, then −2, then −3. (+1/−1) lies 1.61 eV above the valence-band top and 1.81 eV below the conduction-band bottom. It takes more than one electron at once, but there the charge 0 lies 0.10 eV higher, so near that a negative U isn't shown. (−1/−2) lies 2.31 eV above the valence-band top and 1.11 eV below the conduction-band bottom. (−2/−3) lies 2.55 eV above the valence-band top and 0.87 eV below the conduction-band bottom.", "Counting from the valence-band top, the study from r²SCAN's energies, in HSE06's gap of 3.38 eV on r²SCAN's structure, has (+1/−1) at 1.66 eV; (−1/−2) at 2.23 eV; (−2/−3) at 2.44 eV.", "At a charge of −1, it has 4 O at 1.99 Å, where Ti had 6 O at 1.94 to 1.99 Å (of which 2 O are now 2.43 Å away). At a charge of −2, with one unpaired electron and 52% of the atoms' spin on one Au, it has 6 O at 2.11 to 2.39 Å, where Ti had 6 O at 1.94 to 1.99 Å. At a charge of +1, it has 6 O at 1.98 Å, where Ti had 6 O at 1.94 to 1.99 Å. At a charge of −3, it has 6 O at 2.16 to 2.31 Å, where Ti had 6 O at 1.94 to 1.99 Å.", "The defect's own relaxation in HSE06 gained 0.03 eV at +1, 0.02 eV at 0, 0.03 eV at −1, 0.05 eV at −2 and 0.11 eV at −3.", "The following capture's numbers are only for information, and aren't settled, since one of its two states isn't counted as stable. At a charge of 0 the defect can capture a hole from the valence-band top, which frees 1.71 eV. The atoms then move, by 1.5 amu^½ Å in mass-weighted distance, and give 1.12 eV to phonons, so the emission peaks at 0.59 eV. Of that relaxation, 0.30 eV is the correction for the cell's size, mostly for the ions' polarisation beyond it. The motion and its forces are only those within the cell. By the forces that set off that motion, the phonons' mean energy is 76 meV, and so the Huang–Rhys factor is 15. That makes the band 0.69 eV wide at half its height in the cold, and 0.73 eV at 300 K. The two states' parabolas cross 0.08 eV up, which is the classical barrier to capture without light. Any error in HSE06's gap passes into these energies. This capture is at the level (+1/0), 1.71 eV above the valence-band top and 1.71 eV below the conduction-band bottom. That isn't among the levels above, since the state at a charge of 0 misses being stable by 0.10 eV where it comes nearest. In that state, with one unpaired electron and 43% of the atoms' spin on one Au, it has 6 O at 2.00 to 2.12 Å, where Ti had 6 O at 1.94 to 1.99 Å.", "Where Au has a partly filled d or f shell, its levels are less sure, since its starting structures and spins come from semilocal functionals, and a hybrid too can misplace such a shell.", "The charge −2 is stable by only 0.12 eV, which is within this method's error, so it may not be stable at all. In such a compound of Ti, HSE06's gap may be too wide as well as too narrow, and the levels' depths err with it."], "on DD-RSH-CAM": ["Our DFT code then relaxed the perfect cell and seven of the defect's structures in DD-RSH-CAM, on the same lattice. The perfect cell's atoms moved by up to 0.02 Å, which gained 0.12 eV, and the defect's structures were given the same moves beforehand. The valence-band top and the gap of 4.12 eV are DD-RSH-CAM's by our DFT code for the crystal's own cell, whose atoms were relaxed likewise, but on a k-mesh and with its symmetry kept. That widened the gap by 0.07 eV. DD-RSH-CAM's share of exact exchange falls from 100% at short range to 14% at long range, which is the inverse of the crystal's electronic permittivity, and is half way between at 0.3 Å. Where a band edge is made of d levels whose shell isn't full, DD-RSH-CAM's gap can be far too wide: by 1 to 3 eV in the monoxides from MnO to NiO (Liu et al., 2020, J. Phys.: Condens. Matter 32, 015502). In our tests it is 0.7 eV too wide in TiO₂, whose shell is empty, and in LiCoO₂, whose cobalt has no moment, it is 6.5 eV where HSE06 gives 4.2.", "At each structure's end our DFT code searched for a lower electronic state, with the net spin free. The atoms were held in that search, so it can miss a state that is lower only once they have moved. For the states that count it found none more than 0.03 eV lower.", "With r²SCAN, VASP also relaxed the states that are stable or nearly so in a larger supercell, of 192 atoms whose images lie 13.0 Å apart, and corrected them likewise. That changed their energies by +0.02 eV at +1, −0.02 eV at 0, −0.02 eV at −1, +0.05 eV at −2 and +0.11 eV at −3. DD-RSH-CAM wasn't run in that cell, and its energies at those charges are given the same changes. Any other charge takes the change of the nearest one that was repeated.", "As the Fermi level rises through the gap, the defect's charge goes from +1 to −1, then −2, then −3. (+1/−1) lies 1.83 eV above the valence-band top and 2.29 eV below the conduction-band bottom. It takes more than one electron at once, but there the charge 0 lies 0.02 eV higher, so near that a negative U isn't shown. (−1/−2) lies 2.41 eV above the valence-band top and 1.70 eV below the conduction-band bottom. (−2/−3) lies 2.87 eV above the valence-band top and 1.25 eV below the conduction-band bottom.", "Counting from the valence-band top, the study from r²SCAN's energies, in HSE06's gap of 3.4 eV, has (+1/−1) at 1.66 eV; (−1/−2) at 2.23 eV; (−2/−3) at 2.44 eV. That puts (+1/−1) 1.72 eV, (−1/−2) 1.15 eV and (−2/−3) 0.93 eV below HSE06's conduction-band bottom.", "At a charge of −1, it has 6 O at 1.99 to 2.43 Å, where Ti had 6 O at 1.94 to 2.00 Å. At a charge of −2, with one unpaired electron and 55% of the atoms' spin on one Au, it has 6 O at 2.12 to 2.38 Å, where Ti had 6 O at 1.94 to 2.00 Å. At a charge of +1, it has 6 O at 1.97 Å, where Ti had 6 O at 1.94 to 2.00 Å. At a charge of −3, it has 6 O at 2.20 to 2.33 Å, where Ti had 6 O at 1.94 to 2.00 Å.", "The defect's own relaxation in DD-RSH-CAM gained 0.03 eV at +1, 0.01 eV at 0, 0.04 eV at −1, 0.08 eV at −2 and 0.21 eV at −3.", "The following capture's numbers are only for information, and aren't settled, since one of its two states isn't counted as stable. At a charge of +1 the defect can capture an electron from the conduction-band bottom, which frees 2.26 eV. The atoms then move, by 1.6 amu^½ Å in mass-weighted distance, and give 1.21 eV to phonons, so the emission peaks at 1.05 eV. Of that relaxation, 0.28 eV is the correction for the cell's size, mostly for the ions' polarisation beyond it. The motion and its forces are only those within the cell. By the forces that set off that motion, the phonons' mean energy is 81 meV, and so the Huang–Rhys factor is 15. That makes the band 0.74 eV wide at half its height in the cold, and 0.77 eV at 300 K. The two states' parabolas cross 0.23 eV up, which is the classical barrier to capture without light. Any error in DD-RSH-CAM's gap passes into these energies. This capture is at the level (+1/0), 1.85 eV above the valence-band top and 2.26 eV below the conduction-band bottom. That isn't among the levels above, since the state at a charge of 0 misses being stable by 0.02 eV where it comes nearest. In that state, with one unpaired electron and 44% of the atoms' spin on one Au, it has 6 O at 2.00 to 2.14 Å, where Ti had 6 O at 1.94 to 2.00 Å.", "Where Au has a partly filled d or f shell, its levels are less sure, since its starting structures and spins come from semilocal functionals, and a hybrid too can misplace such a shell."]}, "run_times": ["HSE06 single point, with a search for lower states, in our DFT code (78 atoms): 280 s on 8 vCPUs (AMD EPYC).", "HSE06 relaxation, with a search for lower states, in our DFT code (78 atoms): 139 s on 8 vCPUs (AMD EPYC).", "HSE06 band edges of the host in our DFT code (6 atoms): 11 s on 16 vCPUs (AMD EPYC).", "HSE06 relaxation of the host's own cell in our DFT code (6 atoms): 34 s on 8 vCPUs (Intel Xeon).", "HSE06 band edges of the host in our DFT code (6 atoms): 11 s on 8 vCPUs (AMD EPYC).", "HSE06 relaxation, with a search for lower states, in our DFT code, 7 runs (78 atoms): 16 to 24 s each on one H200.", "DD-RSH-CAM single point, with a search for lower states, in our DFT code (78 atoms): 417 s on 8 vCPUs (AMD EPYC).", "DD-RSH-CAM relaxation, with a search for lower states, in our DFT code (78 atoms): 310 s on 8 vCPUs (AMD EPYC).", "DD-RSH-CAM band edges of the host in our DFT code (6 atoms): 13 s on 16 vCPUs (AMD EPYC).", "DD-RSH-CAM relaxation of the host's own cell in our DFT code (6 atoms): 21 s on 8 vCPUs (AMD EPYC).", "DD-RSH-CAM band edges of the host in our DFT code (6 atoms): 43 s on 8 vCPUs (Intel Xeon).", "DD-RSH-CAM relaxation, with a search for lower states, in our DFT code, 7 runs (78 atoms): 28 to 37 s each on one H200.", "HSE06 single point, with a search for lower states, in our DFT code (78 atoms): 10 s on one H200.", "DD-RSH-CAM single point, with a search for lower states, in our DFT code (78 atoms): 31 s on one H200.", "HSE06 single point of a reference in our DFT code, 2 runs (1 to 2 atoms): 15 to 37 s each on 8 vCPUs (AMD EPYC).", "r²SCAN single point, with a search for lower states, in our DFT code, 5 runs (78 atoms): 38 to 69 s each on 8 vCPUs (AMD EPYC).", "r²SCAN single point of a reference in our DFT code, 2 runs (1 to 2 atoms): 6 to 7 s each on 8 vCPUs (AMD EPYC, Intel Xeon).", "G₀W₀ of the host in our DFT code (6 atoms): 21 s on 16 vCPUs (Intel Xeon).", "G₀W₀ of a doped supercell in our DFT code, 3 runs (78 atoms): 76 to 79 s each on 16 vCPUs (AMD EPYC, Intel Xeon)."]}